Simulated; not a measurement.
{"formula": "SrAl2O4", "space_group": "P2_1", "property": "point defect", "of": {"defect": "Li on Sr's site", "site": ["Sr", "2a", 0.199, 0, 0.0303]}, "method": {"name": "DD-RSH-CAM supercell at one k-point, with the atoms held where r²SCAN left them after a search in PBEsol, and corrected for its size", "program": "VASP 6.6.1, with our DFT code for the band gap and the permittivities, and pydefect 0.10.1 for the correction", "known_error": "Four deep acceptors' levels were 0.4 to 1.2 eV deeper than measured."}, "notes": ["VASP then ran DD-RSH-CAM on four of the defect's structures and on the perfect cell, with the atoms held. Those are the states that were stable in r²SCAN or might become so, and the hybrid hasn't tested any other charge. The valence-band top is the perfect cell's highest level, moved by r²SCAN's step from its k-point to the true top, and the gap of 8.3 eV is DD-RSH-CAM's by our DFT code. DD-RSH-CAM's share of exact exchange falls from 100% at short range to 36% at long range, which is the inverse of the crystal's electronic permittivity, and is half way between at 0.3 Å.", "The remaining notes are on the crystal's structure and ground state.", "The gap in r²SCAN is typically 20 to 30% too narrow, by our tests."], "caution": "Some of these results are doubtful; see the notes after them.", "values": {"host_band_gap_eV": 8.29, "stable_charges": [1, 0, -1], "further_charges_may_be_stable": true, "transition_levels": [{"charges": "+1/0", "above_valence_band_eV": 0.66, "below_conduction_band_eV": 7.63}, {"charges": "0/-1", "above_valence_band_eV": 2.51, "below_conduction_band_eV": 5.78}]}, "structure": {"cell": {"a": 5.164, "b": 8.808, "c": 8.445, "beta": 93.5}, "sites": [["Sr", "2a", 0.199, 0, 0.0303], ["Sr", "2a", 0.2516, 0.9929, 0.4898], ["Al", "2a", 0.2, 0.323, 0.32], ["Al", "2a", 0.2222, 0.3247, 0.7082], ["Al", "2a", 0.2713, 0.6547, 0.2], ["Al", "2a", 0.2883, 0.662, 0.8099], ["O", "2a", 0.0623, 0.1985, 0.8287], ["O", "2a", 0.0979, 0.8276, 0.7941], ["O", "2a", 0.1016, 0.5093, 0.7322], ["O", "2a", 0.1181, 0.275, 0.5131], ["O", "2a", 0.3439, 0.5027, 0.3282], ["O", "2a", 0.3541, 0.6064, 0.0082], ["O", "2a", 0.4083, 0.1769, 0.2687], ["O", "2a", 0.4369, 0.8218, 0.2639]], "relaxed_in": "r²SCAN", "starting_structure": "a measured one from the Crystallography Open Database"}, "ground_state": {"method": "r²SCAN", "program": "our DFT code", "energy_above_hull_meV_per_atom": 0, "magnetic_order": "none"}, "notes_on_the_results": {"notes": ["Charges from +1 to −1 were calculated, in a supercell of 56 atoms whose images lie 9.6 Å apart. There, at one mean-value k-point, away from Γ, VASP relaxed eight defect structures with PBEsol, and then, with r²SCAN, the best at each charge that the defect held. A relaxation stops, often at its first step in the second functional, once it is predicted to gain under 4 meV more in the first or 8 meV in the second, and that gain is counted. One that runs out of steps may have up to 50 meV left. The size correction (after Kumagai and Oba) uses a static permittivity of 7.1 to 10.6 by axis. Of two sites it is on the one that is lowest at a charge of −1, by 0.14 eV in PBEsol. Its other charges were started only there, and on another site its levels may differ.", "As the Fermi level rises through the gap, the defect's charge goes from +1 to 0, then −1. (+1/0) lies 0.66 eV above the valence-band top and 7.63 eV below the conduction-band bottom. (0/−1) lies 2.51 eV above the valence-band top and 5.78 eV below the conduction-band bottom.", "Counting from the valence-band top, the study from r²SCAN's energies, in HSE06's gap of 6.0 eV, has (0/−1) at 1.68 eV. That puts (0/−1) 4.28 eV below HSE06's conduction-band bottom. That study's energy at a charge of 0 isn't plain r²SCAN's, whose self-interaction tends to spread a carrier. The trapped hole's energy is taken from its orbital, as calculated in the same structure without that carrier.", "At a charge of −1, it has 3 O at 1.95 to 2.06 Å, where Sr had 7 O at 2.51 to 3.00 Å (of which 4 O are now 3.42 to 3.77 Å away), and lies 1.0 Å off the site. At a charge of 0, with one unpaired electron and 82% of the atoms' spin on one O, it has 3 O at 1.97 to 2.05 Å, where Sr had 7 O at 2.51 to 3.00 Å (of which 4 O are now 3.46 to 3.74 Å away), and lies 1.1 Å off the site. At a charge of +1, it has 4 O at 1.99 to 3.10 Å, where Sr had 7 O at 2.51 to 3.00 Å (of which 3 O are now 3.35 to 3.56 Å away), and lies 1.0 Å off the site, and one O atom has moved 1.2 Å off its site.", "At a charge of +1, DD-RSH-CAM leaves a force of 2.0 eV/Å, net of any in the perfect cell, on an atom, so that state might gain up to some tenths of an eV by relaxing. With self-interaction taken out, the study in r²SCAN traps a hole 1.68 eV from the valence-band top, at a charge of 0. Methods can differ by half an eV or more on such a carrier, even on one structure.", "Places off the site weren't searched at a charge of −1, and so small an ion may lie lower at one. This Li has no valence electron left to give once the defect's charge is −1, so at +1 the further holes are on the host's atoms, some of which may have formed a new bond. Only the nearest neighbours are listed, so longer bonds may be left out.", "No starting structure put a second hole into the first one's distortion, so a state with two may lie lower than any here, which would deepen its level or add one.", "In the study in r²SCAN, the last hole at a charge of +1 is bound hardly more deeply, if at all, than one that traps itself in the perfect crystal, which gains 1.03 eV with its self-interaction avoided. So it may belong or pass to the host, and that charge may not be stable. In our tests on nine oxides of Zn, Cd or main-group metals, DD-RSH-CAM's gap was always wider than the measured one, by 0.7 eV on average. So this gap may be too wide, and levels may lie nearer one edge or both than is given."]}, "run_times": {"this_property": ["Our DFT code, r²SCAN DFPT permittivity and Born charges with their ground state (28 atoms, 24 k-points, further k-points of its own for the field's response): 24 s on 16 vCPUs (AMD EPYC).", "Our DFT code, RPA@r²SCAN dielectric matrix at one q-point with its ground state (28 atoms, 2 k-points, 1,599 empty bands, 150 eV screening cutoff): 50 s on 16 vCPUs (AMD EPYC).", "Our DFT code, DD-RSH-CAM single point (28 atoms, 16 k-points): 1.7 min on 16 vCPUs (AMD EPYC).", "Our DFT code, DD-RSH-CAM's screened stand-in single point with band energies (28 atoms, 16 k-points, bands at 1 k-point): 1.9 min on 16 vCPUs (AMD EPYC).", "Our DFT code, r²SCAN single point (28 atoms, 24 k-points): 19 s on 4 vCPUs (AMD EPYC).", "Our DFT code, HSE06 single point with band energies (28 atoms, 16 k-points, bands at 1 k-point): 72 s on 16 vCPUs (AMD EPYC).", "Our DFT code, r²SCAN single point with band energies (28 atoms, 54 k-points, bands at 4 k-points): 8 s on 16 vCPUs (AMD EPYC).", "Our DFT code, r²SCAN DFPT Γ-point phonons, permittivity and Born charges with their ground state (28 atoms, 24 k-points, further k-points of its own for the field's response): 69 s on 16 vCPUs (AMD EPYC).", "pydefect, finite-size charge corrections, 20 runs: 2 to 4 s each on 4 vCPUs, summing to 55 s.", "Its runs, timed or not, include those on the perfect crystal, and the semilocal search for the defect's structures."]}}